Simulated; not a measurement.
{"formula": "Al4Sb3As", "space_group": "P-43m", "property": "point defect", "of": {"defect": "Mg on Al's site"}, "method": {"name": "r²SCAN+rVV10 supercell at one k-point, searched from several starting structures in PBEsol, corrected for its size, and set against HSE06's band edges, with the energies of the states that are stable or nearly so from a larger supercell of 96 atoms", "program": "VASP 6.6.1, with our DFT code for the band edges and the permittivity, and pydefect 0.10.1 for the correction", "known_error": "Twenty-four acceptors' levels were 0.26 eV from measured ones on average, and mostly too deep; formation energies were 0.5 eV off for Schottky and Frenkel pairs, nearly all in halides, and a like calculation of neutral oxygen vacancies was 0.8 eV off; those tests had no larger supercell, with which 21 acceptors' error fell from 0.22 to 0.16 eV."}, "notes": ["Charges from +1 to −1 were calculated, in a supercell of 48 atoms whose images lie 10.5 Å apart. There, at one mean-value k-point, away from Γ, VASP relaxed nine defect structures with PBEsol, and then, with r²SCAN+rVV10, the best at each charge that the defect held. A relaxation stops, often at its first step in the second functional, once it is predicted to gain under 4 meV more in the first or 8 meV in the second, and that gain is counted. One that runs out of steps may have up to 50 meV left. The size correction (after Kumagai and Oba) uses a static permittivity of 11.3.", "Only the nearest neighbours are listed, so longer bonds may be left out.", "The remaining notes are on the crystal's structure and ground state.", "Without spin–orbit coupling, a narrow gap in r²SCAN+rVV10 of a compound of Sb, Te, Hg or Tl can be too wide as well as too narrow.", "With spin–orbit coupling a gap in r²SCAN+rVV10 is usually too narrow, so it needn't be nearer the real one than the gap without."], "caution": "Some of these results are doubtful; see the notes after them.", "structure": {"cell": {"a": 6.035}, "sites": [["Al", "4e", 0.2402, 0.2402, 0.2402], ["Sb", "3c", 0, 0.5, 0.5], ["As", "1a", 0, 0, 0]], "relaxed_in": "r²SCAN+rVV10", "starting_structure": "an ordered model of a disordered alloy, made by putting other elements into a structure from the Materials Project or the Crystallography Open Database and relaxing it with the learned potential PET-OMat"}, "values": {"host_band_gap_eV": 1.42, "stable_charges": null, "transition_levels": [{"charges": "0/-1", "above_valence_band_eV": null, "below_conduction_band_eV": null}], "formation_energy_with_fermi_level_at_valence_band_top_eV": {"0": null, "-1": 1.12}, "formation_energy_with_fermi_level_in_mid_gap_eV": 0.42, "growth_for_these_energies": {"favours_the_defect": "most", "chemical_potentials_from_elements_at_0_K_eV": {"Mg": -0.82, "Al": -0.47}, "in_equilibrium_with": ["the phases into which the crystal would decompose, in its place", "elemental Sb", "solid AlAs from the Materials Project", "solid Mg₃Sb₂ from the Materials Project"]}}, "ground_state": {"method": "r²SCAN+rVV10", "program": "our DFT code", "energy_above_hull_meV_per_atom": 25, "magnetic_order": "none"}, "notes_on_the_results": {"notes": ["Aligned by the mean electrostatic potential, HSE06's valence-band top lies 0.21 eV below r²SCAN+rVV10's, and its conduction-band bottom 0.08 eV above r²SCAN+rVV10's, whose gap is 1.13 eV with the supercell's settings. These values leave out spin–orbit coupling, which narrows the ground state's gap by 0.18 eV. Unless it is said below, a deep level stays put while those edges move, so its depth changes by that edge's shift.", "With r²SCAN+rVV10, VASP also relaxed the states that are stable or nearly so in a larger supercell, of 96 atoms whose images lie 14.8 Å apart, and corrected them likewise. That changed their energies by +0.02 eV at −1. The results include those changes, while the structures and the energy of any state that wasn't run there are the first cell's. Counting from the valence-band top, the first cell alone gave (0/−1) shallow, about 0.059 eV from the valence-band top by a hydrogen-like model. Not all of that is settled.", "Not every state passed its checks in the larger supercell: at a charge of 0, a carrier spread further into the band's own states there. So that cell gives no settled energy at a charge of 0. Any figure for that charge is only rough, and takes its change from the nearest states that passed, as +0.02 eV at 0. That leaves the list of stable charges and the level (0/−1) unsettled.", "The level (0/−1) isn't settled, and came out shallow: a hydrogen-like model with a calculated band mass of 0.55 free-electron masses binds it by roughly 0.059 eV.", "At a charge of −1, it has 1 As at 2.59 Å and 3 Sb at 2.74 Å, where Al had 1 As at 2.51 Å and 3 Sb at 2.65 Å.", "These energies put the crystal 25 meV per atom above its competing phases of other formulas, which is within the functional's error, so it is taken as level with them, which narrows the chemical potentials' range or fixes them.", "This method gives each carrier all of its band edge's move from r²SCAN to HSE06, or none of it, though a carrier may really take a part. Carriers in a wide orbital are given all of it, which raises the calculated state by 0.4 eV at a charge of +1, and may be too much. So the energy at a charge of +1 turns on that, and isn't settled.", "These numbers aren't settled, and are only for information. The charges that came out stable are 0 and −1. With the Fermi level at the valence-band top, the formation energy came out at 1.76 eV at a charge of +1 and 1.06 eV at 0. Counted from the valence-band top, the runs put the level (0/−1) at 0.06 eV.", "With the Fermi level less than 0.29 eV below the conduction-band bottom its energy is below zero, so it would form until it had pushed the Fermi level back."]}, "run_times": {"this_property": ["Our DFT code, r²SCAN single point, 2 runs (8 atoms): 6 s (54 k-points) and 7 s (256 k-points) on 4 vCPUs (AMD EPYC).", "Our DFT code, r²SCAN single point with band energies, 3 runs (8 atoms): from 5 s (54 k-points, bands at 4 k-points) to 6 s (5×5×5 k-mesh, bands at 4 k-points) on 4 vCPUs (AMD EPYC), summing to 17 s.", "Our DFT code, HSE06 single point with band energies (8 atoms, 5×5×5 k-mesh, bands at 1 k-point): 32 s on 16 vCPUs (AMD EPYC).", "Our DFT code, r²SCAN DFPT Γ-point phonons, permittivity and Born charges with their ground state (8 atoms, 5×5×5 k-mesh, 5×5×5 k-mesh for the density and further k-points of its own for the field's response): 25 s on 16 vCPUs (AMD EPYC).", "pydefect, finite-size charge corrections, 10 runs: 2 to 3 s each on 4 vCPUs, summing to 21 s.", "Its runs, timed or not, include those on the perfect crystal, and any on an element, but not those behind its hull of competing phases."]}}